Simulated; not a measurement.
{"formula": "SrIn2S4", "space_group": "Fddd", "property": "electric field gradients and quadrupole couplings", "method": {"name": "r²SCAN+rVV10", "program": "dft", "known_error": "In our tests on 74 crystals, 83 quadrupole couplings of various elements lay typically 10% from the measured ones, and within 25% four times in five, though small ones can be far off."}, "notes": ["The gradients are for atoms at rest. Vzz is the tensor's principal value of largest size. A coupling is the size of eQVzz/h, for the isotope's tabulated quadrupole moment Q (Stone, IAEA, INDC(NDS)-0833, 2021). A site's number counts its element's sites in the structure's order.", "Spin–orbit coupling is left out, which can move the gradients at and beside In. In our tests it moved some heavy elements' by next to nothing, and Bi's in Bi₂Se₃ by over half.", "The remaining notes are on the crystal's structure and ground state.", "The gap in r²SCAN+rVV10 is typically 20 to 30% too narrow, by our tests."], "caution": "Some of these results are doubtful; see the notes after them.", "values": {"sites": {"Sr1": {"Vzz_1e21_V_per_m2": 2.83, "asymmetry": 0.86, "isotope": "87Sr", "quadrupole_coupling_size_MHz": 20.9, "highest_NQR_line_MHz": 3.26}, "Sr2": {"Vzz_1e21_V_per_m2": -2.65, "asymmetry": 0.98, "isotope": "87Sr", "quadrupole_coupling_size_MHz": 19.5, "highest_NQR_line_MHz": 2.98}, "Sr3": {"Vzz_1e21_V_per_m2": 2.83, "asymmetry": 0.79, "isotope": "87Sr", "quadrupole_coupling_size_MHz": 20.9, "highest_NQR_line_MHz": 3.3}, "In1": {"Vzz_1e21_V_per_m2": -9.32, "asymmetry": 0.43, "Vzz_axis": "towards a neighbouring S", "isotope": "115In", "quadrupole_coupling_size_MHz": 174, "highest_NQR_line_MHz": 28.6}, "In2": {"Vzz_1e21_V_per_m2": -8.42, "asymmetry": 0.22, "Vzz_axis": "at 17° to its shortest bond (to S)", "isotope": "115In", "quadrupole_coupling_size_MHz": 157, "highest_NQR_line_MHz": 26.1}, "S1": {"Vzz_1e21_V_per_m2": -9.01, "asymmetry": 0.42, "isotope": "33S", "quadrupole_coupling_size_MHz": 15.1, "highest_NQR_line_MHz": 7.78}, "S2": {"Vzz_1e21_V_per_m2": -8.68, "asymmetry": 0.62, "isotope": "33S", "quadrupole_coupling_size_MHz": 14.6, "highest_NQR_line_MHz": 7.74}, "S3": {"Vzz_1e21_V_per_m2": -8.79, "asymmetry": 0.49, "isotope": "33S", "quadrupole_coupling_size_MHz": 14.8, "highest_NQR_line_MHz": 7.66}, "S4": {"Vzz_1e21_V_per_m2": -9.37, "asymmetry": 0.91, "isotope": "33S", "quadrupole_coupling_size_MHz": 15.7, "highest_NQR_line_MHz": 8.88}}}, "structure": {"origin_choice": 2, "cell": {"a": 13.066, "b": 20.901, "c": 21.098}, "sites": [["Sr", "8a", 0.125, 0.125, 0.125], ["Sr", "8b", 0.125, 0.125, 0.625], ["Sr", "16f", 0.125, 0.3717, 0.125], ["In", "32h", 0.0911, 0, 0.9464], ["In", "32h", 0.1242, 0.2507, 0.488], ["S", "32h", -0.0011, 0.0895, 0.9997], ["S", "32h", 0.006, 0.0016, 0.1565], ["S", "32h", 0.0014, 0.0888, 0.5], ["S", "32h", 0.0182, -0.0014, 0.6628]], "relaxed_in": "r²SCAN+rVV10", "starting_structure": "a measured one from the Crystallography Open Database"}, "ground_state": {"method": "r²SCAN+rVV10", "program": "dft", "energy_above_hull_meV_per_atom": 0, "magnetic_order": "none"}, "notes_on_the_results": {"notes": ["By Löwdin's projections, In1's p orbital along the axis of Vzz holds 0.53 electrons, and the two across it 0.49 each on average; In2's p orbital along the axis of Vzz holds 0.53 electrons, and the two across it 0.50 each on average. These counts move charge from anions to cations, so they compare only between sites with like neighbours, and to about 0.03 electron. In our tests an imbalance of under 0.2 electron followed the gradient poorly.", "Where the asymmetry is near 1, Vzz's sign and axis say little."]}, "run_times": {"this_property": ["r²SCAN+rVV10 single point with electric field gradients (56 atoms, 3×3×3 k-mesh): 37 s on 16 vCPUs (AMD EPYC).", "r²SCAN+rVV10 single point (56 atoms, 3×3×3 k-mesh): 58 s on 16 vCPUs (AMD EPYC).", "Together these used 25 vCPU-minutes."]}}